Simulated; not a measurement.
{"formula": "LiInRh4O8", "space_group": "F-43m", "property": "Raman spectrum", "method": {"name": "harmonic modes at Γ, from force constants, Born charges and Raman tensors by perturbation theory in r²SCAN, with Placzek's formula for a powder's areas at 532 nm and 300 K, off resonance", "program": "The DFT code, with our own scripts for the modes, their symmetries and their areas", "known_error": "In our tests on 40 insulators, half of 110 measured Raman lines were met within 1.4%, and nine in ten within 7%; the line of largest area was the one that is measured strongest in 8 of 10 crystals (whose spectra we took from memory), and no efficiency was set against a measured one."}, "notes": ["Strongest means of largest area. Widths aren't calculated, and a narrow line may stand taller.", "Only a few kinds of bond are examined in naming a mode's motion, so it may also stretch others.", "Polar modes are given at their transverse frequencies, with only the Raman area that is scattered within about 15 cm⁻¹ of those. Their longitudinal and oblique waves scatter at other frequencies, and are left out of the lines, the total and the shares.", "Stability away from Γ wasn't calculated.", "The remaining notes are on the crystal's structure and ground state.", "The gap of an oxide of Zn, Cd, In or tetravalent Sn in r²SCAN is often half the real one."], "caution": "Some of these results are doubtful; see the notes after them.", "structure": {"cell": {"a": 8.648}, "sites": [["Li", "4a", 0, 0, 0], ["In", "4c", 0.25, 0.25, 0.25], ["Rh", "16e", 0.6272, 0.6272, 0.6272], ["O", "16e", 0.3885, 0.3885, 0.3885], ["O", "16e", 0.8615, 0.8615, 0.8615]], "relaxed_in": "r²SCAN", "starting_structure": "a calculated one from the Materials Cloud three-dimensional crystals database, as copied in the data set Massive Atomic Diversity"}, "values": {"lines_allowed_by_symmetry": 13, "strongest_line_cm-1": 626, "strongest_line_percent_of_area": 43, "strongest_line_efficiency_1e-9_per_cm_per_sr": 9700, "total_efficiency_1e-9_per_cm_per_sr": 22000, "lines": [{"frequency_cm-1": 156, "symmetry": "T2", "area_percent_of_strongest": "<1", "kinetic_energy_and_motion": "In 73%, Rh 19%"}, {"frequency_cm-1": 279, "symmetry": "T2", "area_percent_of_strongest": 3, "kinetic_energy_and_motion": "Rh 70%, Li 15%"}, {"frequency_cm-1": 283, "symmetry": "E", "area_percent_of_strongest": "<1", "kinetic_energy_and_motion": "Rh 97%"}, {"frequency_cm-1": 329, "symmetry": "T2", "area_percent_of_strongest": "<1", "kinetic_energy_and_motion": "Li 82%, Rh 15%"}, {"frequency_cm-1": 380, "symmetry": "A1", "area_percent_of_strongest": 7, "kinetic_energy_and_motion": "Rh 99%"}, {"frequency_cm-1": 443, "symmetry": "E", "area_percent_of_strongest": 22, "kinetic_energy_and_motion": "O 98%; stretches Rh–O"}, {"frequency_cm-1": 480, "symmetry": "T2", "area_percent_of_strongest": 7, "kinetic_energy_and_motion": "O 91%; stretches Rh–O"}, {"frequency_cm-1": 482, "symmetry": "E", "area_percent_of_strongest": 34, "kinetic_energy_and_motion": "O 99%; stretches Rh–O"}, {"frequency_cm-1": 510, "symmetry": "T2", "area_percent_of_strongest": "<1", "kinetic_energy_and_motion": "O 84%, Rh 16%; stretches Rh–O"}, {"frequency_cm-1": 542, "symmetry": "T2", "area_percent_of_strongest": "<1", "kinetic_energy_and_motion": "O 92%; stretches Rh–O"}, {"frequency_cm-1": 546, "symmetry": "A1", "area_percent_of_strongest": 55, "kinetic_energy_and_motion": "O 99%; stretches Rh–O"}, {"frequency_cm-1": 599, "symmetry": "T2", "area_percent_of_strongest": "<1", "kinetic_energy_and_motion": "O 93%; stretches In–O and Rh–O"}, {"frequency_cm-1": 626, "symmetry": "A1", "area_percent_of_strongest": 100, "kinetic_energy_and_motion": "O 100%; stretches In–O and Rh–O"}], "optical_modes_by_where_symmetry_allows_them": {"Raman": "3A1 + 3E", "Raman and infrared": "7T2", "neither Raman nor infrared": "3T1"}, "mean_electronic_permittivity": 7.26}, "ground_state": {"method": "r²SCAN", "program": "dft", "energy_above_hull_meV_per_atom": 5, "magnetic_order": "none"}, "notes_on_the_results": {"notes": ["In the vibration at 626 cm⁻¹, with the largest move of an atom taken as 0.1 Å, the first-order changes of length include +0.01 to +0.05 Å for Rh–O (2.03 to 2.07 Å long, and changing most at 2.07) and −0.10 Å for In–O (2.07 Å long).", "For the three strongest lines, the sites with at least 15% of the kinetic energy are: O1 (98%) in the A1 line at 626 cm⁻¹; O2 (97%) in the A1 line at 546 cm⁻¹; O2 (82%) and O1 (17%) in the E line at 482 cm⁻¹. An element's sites are numbered in the structure's order.", "With a least direct gap of only 0.94 eV in r²SCAN, the Raman strengths are rough, and in our test a gap of 1.2 eV gave ZnO the wrong strongest line. They grow fast as a gap narrows, so any error in the gap shows in them, and a laser of 2.33 eV that is near the real gap, or above it, gives other strengths, by resonance."]}, "run_times": {"this_property": ["r²SCAN DFPT Γ-point phonons, permittivity and Born charges with their ground state (14 atoms, 5×5×5 k-mesh, further k-points of its own for the field's response): 45 s on 16 vCPUs (AMD EPYC).", "r²SCAN DFPT Raman tensors and χ⁽²⁾ with their ground state (14 atoms, 4×4×4 k-mesh, 6×6×6 k-mesh for the density and further k-points of its own for the field's response): 1.7 min on 16 vCPUs (AMD EPYC).", "Together these used 40 vCPU-minutes."]}}